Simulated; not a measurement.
{"series": "A molecule breaks one of a surface atom's bonds (the proton's relay: none; the surface: Si(100)-(2×1), with one F on each dimer atom; the site: 1; the bond: to *Si (a back bond); the atom's end groups: F₂; the atom's bonds to the solid: 2; the earlier steps: 1 × F₂; the reacting element: Sn)", "what_changes": "the etchant", "about": "These values are gathered from the members' own records, and the series may have further members that aren't given here. A pair of members is compared in the methods that have both. The methods disagree on it if two put it in opposite orders, each by more than any stated margin, and it's otherwise too close to tell if one is within that margin. Signs are counted likewise. A percentage is null where the mean size is within the margin. Agreement between methods doesn't show that they're right.", "quantities": [{"quantity": "the reaction energy, in eV", "methods_and_checks": [{"for": ["F₂"], "about": "Plane-wave PAW DFT on slabs in VASP 6.6.1, with no zero-point terms. A learned potential proposed the structures, r²SCAN+rVV10 converged them, and any other method is a single point on those. Where 17 saddles from the same search were set against experiments, mostly for small molecules on silicon and metals, r²SCAN+rVV10's energy from the gas was off by 0.38 eV on average (70% of their mean size), and too low in 16. Against seven measured activation energies of eliminations from silanes, halodisilanes and germanes in the gas, r²SCAN+rVV10 with zero-point terms was off by 0.18 eV on average (8%), and missed our mark on the changes between like reactions (0.28 eV off, or about 100% of their mean size). On those molecules ωB97M-V (7%) and CCSD(T) (5%) met our marks. The highest step of one atom's removal didn't predict the measured activation energies of eight whole etches of Si and SiO₂, and missed our mark. Three of those, all by halogens or their atoms, had a stage for which no path to a stable product was found, and the other five were off by 0.8 eV on average (about 80%). These checks, and any counts of repeated searches, are from calculations in our DFT code, another code. The quickest 26 of 28 steps that were searched afresh in both codes had the same sort of outcome, though in one a search found only a part of the path. Their r²SCAN+rVV10 barriers and other energies differed by a mean 0.018 eV (under 2%), and by at most 0.05 eV but for two reaction energies (0.13 and 0.28 eV), whose searches probably found different products. The other 2 weren't compared. RPBE has no dispersion term, so can put a state that dispersion binds, as it does a large adsorbed molecule, far too high. The methods' agreement is therefore also counted without it."}, {"for": ["HF"], "about": "Plane-wave PAW DFT on slabs in VASP 6.6.1, with no zero-point terms. A learned potential proposed the structures, r²SCAN+rVV10 converged them, and any other method is a single point on those. Where 17 saddles from the same search were set against experiments, mostly for small molecules on silicon and metals, r²SCAN+rVV10's energy from the gas was off by 0.38 eV on average (70% of their mean size), and too low in 16. Against seven measured activation energies of eliminations from silanes, halodisilanes and germanes in the gas, r²SCAN+rVV10 with zero-point terms was off by 0.18 eV on average (8%), and missed our mark on the changes between like reactions (0.28 eV off, or about 100% of their mean size). On those molecules ωB97M-V (7%) and CCSD(T) (5%) met our marks. The highest step of one atom's removal didn't predict the measured activation energies of eight whole etches of Si and SiO₂, and missed our mark. Three of those, all by halogens or their atoms, had a stage for which no path to a stable product was found, and the other five were off by 0.8 eV on average (about 80%). These checks, and any counts of repeated searches, are from calculations in our DFT code, another code. The quickest 26 of 28 steps that were searched afresh in both codes had the same sort of outcome, though in one a search found only a part of the path. Their r²SCAN+rVV10 barriers and other energies differed by a mean 0.018 eV (under 2%), and by at most 0.05 eV but for two reaction energies (0.13 and 0.28 eV), whose searches probably found different products. The other 2 weren't compared. RPBE has no dispersion term, so can put a state that dispersion binds, as it does a large adsorbed molecule, far too high. The methods' agreement is therefore also counted without it. A value “on a cluster” is a hybrid's on the slab, corrected to the named method on a cluster that is cut from it, and so isn't independent of that hybrid's."}], "members": [{"member": "F₂", "note": "Its own record lists a doubt. A search for the etchant's first reaction there has a record of its own.", "r²SCAN+rVV10": -6.56, "HSE06-D3(BJ)": -6.15, "rev-vdW-DF2": -6.17, "RPBE": -5.44}, {"member": "HF", "r²SCAN+rVV10": -0.19, "CCSD(T) on a cluster": 0.0, "HSE06-D3(BJ)": 0.1, "rev-vdW-DF2": -0.11, "RPBE": 0.22, "ωB97M-V on a cluster": -0.08}], "agreement": {"margin": 0.03, "all methods but RPBE and CCSD(T) on a cluster and ωB97M-V on a cluster": {"on_each_member's_sign": {"agree": 1, "disagree": 1}, "on_each_pair's_order": {"agree": 1, "disagree": 0}}, "all methods": {"on_each_member's_sign": {"agree": 1, "disagree": 1}, "on_each_pair's_order": {"agree": 1, "disagree": 0}}, "HSE06-D3(BJ) against r²SCAN+rVV10": {"on_each_member's_sign": {"agree": 1, "disagree": 1}, "on_each_pair's_order": {"agree": 1, "disagree": 0}, "mean_difference": 0.35, "mean_absolute_difference_as_percent_of_the_mean_size": 10.4, "mean_absolute_difference_in_changes_between_members_as_percent_of_their_mean_size": 1.9}, "rev-vdW-DF2 against r²SCAN+rVV10": {"on_each_member's_sign": {"agree": 2, "disagree": 0}, "on_each_pair's_order": {"agree": 1, "disagree": 0}, "mean_difference": 0.235, "mean_absolute_difference_as_percent_of_the_mean_size": 7.0, "mean_absolute_difference_in_changes_between_members_as_percent_of_their_mean_size": 4.9}, "RPBE against r²SCAN+rVV10": {"on_each_member's_sign": {"agree": 1, "disagree": 1}, "on_each_pair's_order": {"agree": 1, "disagree": 0}, "mean_difference": 0.765, "mean_absolute_difference_as_percent_of_the_mean_size": 22.7, "mean_absolute_difference_in_changes_between_members_as_percent_of_their_mean_size": 11.1}}}]}